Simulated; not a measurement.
{"material": "amorphous Ta₇₈Y₂₂ oxide", "nominal_atomic_percent": {"O": 69.51, "Ta": 23.78, "Y": 6.71}, "how_its_cells_were_made": "The learned potential PET-MAD-S 1.6 cooled 6 melts of about 98 atoms (starting temperature 4200 to 4400 K) at 93 to 97 K/ps, with its pressure corrected to DFT's, to 45% of their starting temperature, and then to 300 K in a few ps. VASP, in r²SCAN+rVV10 without spin, then relaxed each glass's atoms and volume at 0 K. Springs kept the hot anions from pairing. So fast a quench leaves more disorder than a real glass has, and the composition may really crystallise or unmix.", "cell": "Number 1 of 6. One cell's values scatter about the glass's.", "atoms_in_the_cell": {"O": 68, "Ta": 23, "Y": 7}, "structure": {"method": "A learned potential's quench, last relaxed in r²SCAN+rVV10 by our DFT code.", "cubic_cell_side_angstrom": 10.729, "positions_angstrom": {"O": [[2.29, 3.3, 2.14], [10.62, 3.72, 9.58], [8.17, 9.64, 6.13], [0.58, 1.23, 1.87], [4.97, 2.29, 2.48], [10.05, 7.44, 7.46], [4.2, 9.27, 3.83], [4.2, 10.07, 1.04], [10.4, 5.04, 6.64], [5.72, 4.63, 1.37], [6.27, 7.39, 0.93], [2.38, 10.43, 5.87], [8.24, 4.28, 7.88], [7.91, 4.01, 10.56], [4.87, 5.55, 6.06], [4.87, 7.56, 8.88], [9.88, 6.07, 9.48], [4.98, 1.57, 8.69], [5.37, 4.64, 9.25], [5.77, 3.36, 7.02], [3.52, 1.69, 0.19], [1.91, 4.18, 4.6], [7.23, 7.69, 3.62], [7.01, 1.26, 7.0], [5.36, 8.01, 5.94], [0.59, 9.82, 8.34], [9.69, 0.79, 4.01], [2.68, 5.69, 2.83], [3.43, 2.73, 6.88], [6.3, 9.78, 9.72], [8.55, 9.61, 8.65], [8.79, 6.39, 1.2], [6.92, 4.89, 4.24], [4.91, 10.29, 6.74], [7.07, 9.83, 1.67], [3.62, 10.13, 9.14], [10.43, 3.46, 3.74], [2.52, 7.48, 4.81], [8.92, 8.92, 0.31], [1.13, 9.91, 3.44], [10.18, 0.4, 6.5], [2.61, 5.35, 6.72], [1.6, 9.63, 0.2], [9.7, 8.31, 2.71], [2.99, 0.85, 2.75], [10.21, 3.57, 1.46], [2.77, 8.27, 7.25], [4.35, 4.01, 4.04], [4.41, 1.43, 4.86], [6.56, 1.26, 10.71], [8.92, 0.84, 1.08], [1.17, 1.31, 10.04], [3.94, 6.26, 0.32], [1.59, 7.87, 2.16], [0.05, 8.9, 5.43], [8.93, 1.33, 9.25], [4.79, 6.57, 3.75], [9.13, 2.63, 5.83], [2.87, 4.33, 9.1], [7.61, 6.8, 6.4], [0.75, 2.6, 7.28], [1.63, 7.33, 9.58], [7.81, 2.82, 2.62], [0.68, 5.6, 0.96], [0.2, 6.1, 3.78], [7.01, 0.75, 4.3], [1.46, 1.88, 4.76], [7.34, 6.79, 9.02]], "Ta": [[0.51, 8.0, 3.72], [0.77, 0.1, 4.98], [2.1, 0.56, 1.01], [4.12, 4.35, 7.56], [5.59, 6.43, 10.08], [8.25, 0.82, 5.61], [2.19, 8.97, 8.85], [5.0, 1.54, 6.72], [9.57, 1.93, 2.43], [0.92, 4.7, 2.64], [3.27, 5.66, 4.77], [9.79, 9.26, 7.23], [0.04, 3.48, 5.69], [9.43, 4.87, 0.24], [7.82, 8.09, 1.85], [4.87, 0.35, 10.24], [3.11, 2.48, 3.79], [8.64, 6.03, 7.85], [3.73, 9.04, 5.65], [6.16, 3.72, 2.87], [10.7, 2.01, 8.91], [8.01, 10.53, 10.43], [6.36, 6.56, 4.92]], "Y": [[0.17, 7.79, 0.51], [5.35, 0.16, 2.93], [6.47, 8.75, 7.72], [3.76, 7.62, 2.1], [6.99, 2.82, 8.91], [3.68, 4.02, 0.45], [1.14, 5.48, 8.41]]}}, "density": {"method": "The volume that VASP's r²SCAN+rVV10 gave after the learned potential's quench.", "known_error": "It was 4% from the measured density (root mean square) in 45 oxide glasses and dense films.", "g_per_cm3": 7.89}, "thermal_conductivity": {"method": "Calculated by the harmonic theory of Allen and Feldman, in r²SCAN+rVV10 without spin, by our plane-wave PAW DFT code. That relaxed the cell's atoms again at its volume, to 0.003 eV/Å, and found its force constants by perturbation theory, at 500 eV and Γ. They were interpolated to 4×4×4 wavevectors, with the long-ranged forces of the Born charges. A mode's diffusivity sums its couplings to the others by the heat flux, and we gave that sum's delta function a Gaussian's standard deviation of 1.1 meV, which is four spacings of the lower half of the modes. The modes have Bose–Einstein statistics, and the structure is frozen at every temperature. Anharmonicity, the long free paths of sound waves, any electrons' heat and a film's interfaces are left out.", "known_error": "It usually reads low, and it failed its check on films. For about 55 bulk oxide glasses at room temperature, it gave a median 0.8 of the measured value, and 0.65 to 1.1 for eight in ten. About a quarter of those were measured as diffusivities, which we multiplied by our own heat capacities. For 19 oxide and nitride films the median was 0.8 too, but that range was 0.5 to 1.6, and it predicted the changes between one laboratory's films no better than assuming none. In–Zn and In–Ga–Zn oxides read 0.45 to 0.75, and no oxide of Hf or Zr could be checked. Other temperatures are nearly unchecked, and the cold values can be much lower still, as Si₃N₄'s was at 100 K.", "at_300_k_w_per_m_k": 0.835, "along_x_y_and_z_at_300_k_w_per_m_k": [0.831, 0.842, 0.832], "by_temperature_w_per_m_k": {"100 K": 0.418, "150 K": 0.576, "200 K": 0.691, "250 K": 0.774, "300 K": 0.835, "400 K": 0.913, "500 K": 0.957, "600 K": 0.985}}, "dielectric_response": {"method": "Perturbation theory in r²SCAN+rVV10 by our DFT code, on a shifted 2×2×2 mesh, with the ions' part from the harmonic modes at Γ. One soft mode can dominate that part in a cell.", "known_error": "These weren't themselves checked against measurements. In 356 oxide cells both constants were a median 2% above those of a method in VASP, whose static constant erred by about 25% against measured oxides. That one was 1.6 to 1.8 times too high for five of nine films with much La or Zr, and only 0.4 to 0.6 of the four highest measured constants, those of Nb₂O₅, SrTa₂O₆, LaLuO₃ and a bismuth borate.", "electronic_dielectric_constant": 4.61, "static_dielectric_constant": 23.7, "mean_born_charges_e": {"O": -2.54, "Ta": 6.24, "Y": 4.19}}, "run_times": ["r²SCAN+rVV10 relaxation, perturbation theory with a field and Allen–Feldman sums in our DFT code (98 atoms): 460 s on 16 vCPUs (AMD EPYC)."]}